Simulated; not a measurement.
{"formula": "RbBe2(BO3)F2", "space_group": "R-3c", "property": "effective masses", "method": {"name": "r²SCAN without spin–orbit coupling or phonons, as the bare bands' conductivity masses, averaged over each edge's carriers at 300 K", "program": "The DFT code and BoltzTraP2 26.3.1", "known_error": "We have no test on bands as narrow as its holes', whose masses depend strongly on the functional, and whose real carriers often hop as small polarons, while in our tests the electrons' masses of 12 semiconductors were 8% off HSE06's."}, "notes": ["A carrier's mass is the harmonic mean over directions.", "The distance to the next band is the least at one k-point, among the states within 0.1 eV of the edge.", "Values are capped at 50 mₑ. A heavier mass is only rough, and the interpolation's noise can make it far too light.", "The remaining notes are on the crystal's structure and ground state.", "The gap in r²SCAN is typically 20 to 30% too narrow, by our tests."], "structure": {"cell": {"a": 4.442, "c": 39.535}, "sites": [["Rb", "6b", 0, 0, 0], ["Be", "12c", 0, 0, 0.0976], ["B", "6a", 0, 0, 0.25], ["O", "18e", 0.3087, 0, 0.25], ["F", "12c", 0, 0, 0.1362]], "relaxed_in": "r²SCAN", "starting_structure": "a calculated one from the Open Quantum Materials Database"}, "values": {"electron_mass_mₑ": 0.56, "electron_masses_by_direction_mₑ": {"in the ab plane": 0.61, "along c": 0.48}, "electron_density_of_states_mass_mₑ": 0.55, "effective_density_of_conduction_states_at_300_K_per_cm3": 1e+19, "conduction_bottom_at": "Γ", "distance_to_the_next_conduction_band_eV": 0.92, "hole_mass_mₑ": 3.4, "hole_masses_by_direction_mₑ": {"in the ab plane": 2.3, "along c": "over 50"}, "hole_density_of_states_mass_mₑ": 6.5, "effective_density_of_valence_states_at_300_K_per_cm3": 4.1e+20, "valence_top_at": "Γ", "distance_to_the_next_valence_band_eV": 0.0}, "ground_state": {"method": "r²SCAN", "program": "dft", "energy_above_hull_meV_per_atom": 0, "magnetic_order": "none"}, "notes_on_the_results": {"notes": ["Holes, whose edge lies at Γ: 2.28 mₑ in the ab plane and 63 along c, with a harmonic mean of 3.36. Their density-of-states mass, with all bands and valleys, is 6.47 mₑ. Two bands meet at the edge."]}, "run_times": {"this_property": ["r²SCAN single point with band energies (18 atoms, 49 k-points, bands at 42 k-points): 11 s on 4 vCPUs (AMD EPYC).", "r²SCAN single point with band energies, 4 runs (18 atoms, 49 k-points): from 7 s (bands at 57 k-points) to 13 s (bands at 320 k-points) on 16 vCPUs (AMD EPYC), summing to 38 s.", "BoltzTraP2, band interpolation and Boltzmann transport (18 atoms, 6 bands, 143 irreducible k-points): 5 s on 4 vCPUs (Intel Xeon).", "Together these used 11 vCPU-minutes."]}}